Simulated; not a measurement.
{"material": "amorphous Ti₅₃Ta₃₆Al₁₁ oxide", "family": "amorphous high-κ oxides", "design": {"base": "Ti", "second": "Ta", "second_percent": 36, "third": "Al", "third_percent": 11, "fourth": null, "fourth_percent": 0, "nitrogen": 0}, "nominal_atomic_percent": {"Al": 3.52, "O": 68.0, "Ta": 11.52, "Ti": 16.96}, "method": "One cell of this glass, which learned potentials quenched from the melt and DFT then relaxed. One cell's values scatter about the glass's. Springs kept the hot anions from pairing. So fast a quench leaves more disorder than a real glass has, and the composition may really crystallise or unmix. VASP then calculated the cells in r²SCAN+rVV10 at one k-point, without spin. A cell counts as relaxed if no force is over 0.15 eV/Å. A learned potential proposes how the ions follow a strain or a field, and directions in which it slides are pinned. That can leave one cell's modulus a fifth too high. The moduli are Voigt's averages, an upper bound. Neighbours are counted within 1.32 times the cation's usual distance to its three nearest anions, and their means are over the cations. The mean bond length averages each kind of bond's median. The formation energy is from the elements' crystals and molecules, whose runs had their own cutoff and k-meshes, with no correction. The electrons' responses are plain r²SCAN's. The spectrum is of independent electrons on a finer mesh, with the empty bands raised by HSE06's shift. Tauc's line is fitted where α is 30,000 to 200,000 per cm, and no gap is given where it ends well below the cells' lowest transitions. The index is at 633 nm, from ε∞ in a finite field, with that spectrum's dispersion.", "check_against_measurements": {"summary": "Against measurements on dense films and bulk glasses of oxides and oxynitrides, this method's mean error, and its root-mean-square error in a change, were: density 1% low and 5% (45 cases); Young's modulus 18% low and 21% (29 cases); index 1% high and 3% (34 cases); dielectric constant κ 3% low and 37% (76 cases); Tauc gap 13% low and 23% (31 cases, and 1 with no value). Over amorphous materials of all sorts, they were 1% high and 2% for 50 bond lengths, and 1% high and 13% for 53 coordination numbers. No formation energy or thermal conductivity was compared.", "properties": {"density": {"bar": "met", "least_change_taken_as_resolved": "12%"}, "Young's modulus": {"bar": "missed, with an error in a change of 21% (23% among films), against a bar of 11% and 64% for predicting no change", "least_change_taken_as_resolved": "26%"}, "refractive index": {"bar": "missed, with an error in a change of 4.1% among films, against a bar of 3.5% and 19% for predicting no change", "least_change_taken_as_resolved": "7%"}, "dielectric constant κ": {"bar": "missed, with an error in a change of 37% (45% among films), against a bar of 15% and 90% for predicting no change", "least_change_taken_as_resolved": "57%"}, "Tauc gap": {"bar": "missed, with an error in a change of 23%, against a bar of 9% and 39% for predicting no change", "least_change_taken_as_resolved": "26%"}, "mean bond length": {"bar": "missed, with an error in a change of 2.7% among films, against a bar of 2% and 22% for predicting no change", "least_change_taken_as_resolved": "4%"}, "mean coordination number": {"bar": "missed, with an error in a change of 13% (15% among films), against a bar of 10% and 69% for predicting no change", "least_change_taken_as_resolved": "17%"}}}, "atoms_in_the_cell": {"Al": 4, "O": 70, "Ta": 12, "Ti": 17}, "density_g_per_cm3": 5.455, "youngs_modulus_gpa": 92.445, "mean_coordination": 5.485, "mean_bond_length_angstrom": 1.942, "formation_energy_ev_per_atom": -3.162, "static_dielectric_constant": 20.945, "refractive_index": 2.185, "tauc_gap_ev": 4.1, "bulk_modulus_gpa": 81.706, "shear_modulus_gpa": 35.246, "electronic_dielectric_constant": 4.541, "hse06_gap_between_levels_at_gamma_ev": 4.244, "failures": [], "structure_from_the_learned_potential": {"cubic_cell_side_angstrom": 10.87, "positions_angstrom": {"Al": [[1.92, 8.424, 9.79], [1.114, 2.512, 3.225], [6.235, 1.242, 4.312], [6.163, 10.074, 6.584]], "O": [[7.756, 0.426, 2.686], [1.277, 10.414, 9.208], [1.298, 1.235, 7.397], [1.071, 9.011, 0.381], [1.176, 4.28, 2.636], [4.878, 0.55, 3.336], [8.436, 8.166, 5.13], [6.217, 8.835, 3.274], [0.103, 1.545, 9.987], [0.663, 0.744, 3.437], [3.389, 4.896, 4.272], [10.095, 6.774, 6.434], [8.073, 6.772, 10.066], [10.115, 6.426, 1.147], [4.194, 7.676, 3.603], [1.148, 8.011, 8.259], [6.627, 2.822, 3.639], [5.394, 1.726, 5.81], [2.131, 7.044, 5.633], [7.013, 6.186, 4.093], [2.365, 6.555, 2.309], [4.673, 9.741, 5.728], [9.004, 1.74, 4.897], [9.349, 0.976, 7.67], [4.701, 6.87, 6.114], [9.525, 9.235, 7.864], [9.225, 9.29, 10.695], [0.601, 5.31, 8.827], [6.72, 8.487, 7.194], [8.491, 8.865, 2.139], [0.57, 9.986, 6.129], [3.906, 10.035, 1.581], [10.788, 4.118, 0.266], [3.262, 4.366, 0.49], [6.003, 2.406, 9.143], [6.417, 9.717, 0.182], [9.661, 10.221, 4.091], [7.332, 2.697, 7.15], [10.249, 2.728, 2.669], [2.947, 5.961, 7.93], [1.814, 3.161, 9.04], [3.729, 1.585, 10.663], [2.356, 6.759, 10.352], [8.785, 3.143, 9.328], [1.061, 2.665, 4.962], [5.317, 2.424, 1.426], [8.257, 4.215, 1.871], [7.231, 6.797, 1.507], [1.491, 4.866, 6.281], [5.578, 6.633, 9.097], [9.915, 0.329, 1.405], [8.685, 4.317, 5.46], [10.528, 3.317, 7.348], [7.029, 10.647, 5.093], [5.112, 5.118, 2.478], [7.768, 6.263, 6.968], [1.873, 0.701, 1.128], [6.229, 4.428, 0.142], [2.873, 2.496, 2.708], [0.548, 8.257, 3.682], [6.645, 0.144, 7.967], [9.848, 5.735, 3.637], [5.367, 4.667, 6.822], [4.97, 7.254, 0.821], [4.174, 4.075, 9.083], [7.912, 0.975, 10.527], [2.582, 9.559, 4.024], [3.588, 9.11, 9.703], [3.859, 1.392, 8.067], [3.357, 3.359, 6.572]], "Ta": [[8.124, 10.423, 0.889], [7.759, 1.453, 8.696], [10.058, 4.675, 2.033], [3.534, 5.326, 6.082], [2.501, 5.107, 9.576], [10.604, 3.358, 9.449], [0.505, 10.771, 0.251], [0.899, 6.512, 7.202], [2.993, 4.86, 2.362], [5.12, 2.748, 7.3], [3.794, 1.189, 1.718], [4.702, 8.994, 0.277]], "Ti": [[4.923, 3.162, 10.435], [4.486, 9.553, 4.008], [6.457, 3.81, 2.211], [8.677, 6.015, 4.964], [5.9, 6.938, 2.915], [8.53, 8.017, 6.979], [9.544, 1.095, 3.298], [8.988, 2.812, 6.337], [2.342, 1.312, 8.939], [7.966, 9.451, 3.882], [8.845, 7.546, 0.694], [2.236, 7.644, 3.883], [5.995, 6.579, 7.33], [0.675, 9.971, 4.32], [6.445, 6.219, 10.668], [1.423, 2.988, 6.58], [10.83, 10.563, 7.682]]}}, "structure_relaxed_by_dft": {"cubic_cell_side_angstrom": 10.864, "positions_angstrom": {"Al": [[1.957, 8.42, 9.765], [1.105, 2.531, 3.243], [6.217, 1.24, 4.292], [6.135, 10.072, 6.577]], "O": [[7.728, 0.43, 2.711], [1.267, 10.373, 9.214], [1.289, 1.218, 7.418], [1.14, 8.978, 0.389], [1.159, 4.289, 2.646], [4.842, 0.546, 3.333], [8.415, 8.15, 5.139], [6.218, 8.824, 3.28], [0.109, 1.513, 9.998], [0.652, 0.762, 3.451], [3.389, 4.885, 4.27], [10.066, 6.76, 6.425], [8.112, 6.818, 10.048], [10.118, 6.446, 1.143], [4.183, 7.67, 3.578], [1.148, 7.985, 8.26], [6.633, 2.818, 3.625], [5.386, 1.737, 5.791], [2.117, 7.041, 5.611], [6.997, 6.194, 4.071], [2.365, 6.527, 2.286], [4.646, 9.728, 5.721], [8.989, 1.726, 4.937], [9.341, 0.935, 7.724], [4.699, 6.882, 6.103], [9.536, 9.201, 7.874], [9.372, 9.397, 10.735], [0.596, 5.29, 8.819], [6.709, 8.493, 7.194], [8.492, 8.88, 2.138], [0.578, 9.968, 6.117], [3.993, 10.019, 1.507], [10.782, 4.112, 0.267], [3.248, 4.339, 0.483], [5.977, 2.41, 9.146], [6.525, 9.598, 0.128], [9.654, 10.21, 4.092], [7.322, 2.688, 7.166], [10.218, 2.758, 2.728], [2.929, 5.965, 7.909], [1.811, 3.135, 9.025], [3.708, 1.587, 10.645], [2.393, 6.754, 10.336], [8.779, 3.128, 9.318], [1.071, 2.657, 4.979], [5.281, 2.434, 1.422], [8.252, 4.222, 1.85], [7.258, 6.815, 1.492], [1.482, 4.854, 6.273], [5.572, 6.698, 9.132], [9.893, 0.399, 1.444], [8.657, 4.332, 5.475], [10.522, 3.295, 7.347], [7.005, 10.639, 5.088], [5.105, 5.113, 2.465], [7.737, 6.259, 6.996], [1.863, 0.643, 1.142], [6.219, 4.443, 0.131], [2.85, 2.505, 2.694], [0.534, 8.252, 3.66], [6.61, 0.155, 7.958], [9.826, 5.749, 3.63], [5.358, 4.676, 6.834], [4.984, 7.242, 0.845], [4.164, 4.08, 9.065], [7.822, 1.007, 10.562], [2.573, 9.558, 3.971], [3.622, 9.106, 9.628], [3.853, 1.386, 8.063], [3.358, 3.358, 6.566]], "Ta": [[8.13, 10.463, 0.919], [7.742, 1.445, 8.708], [10.065, 4.679, 2.032], [3.529, 5.328, 6.084], [2.503, 5.096, 9.569], [10.604, 3.333, 9.441], [0.457, 10.702, 0.255], [0.891, 6.502, 7.182], [3.01, 4.83, 2.366], [5.125, 2.752, 7.295], [3.753, 1.164, 1.7], [4.764, 8.961, 0.198]], "Ti": [[4.901, 3.173, 10.442], [4.485, 9.539, 3.998], [6.457, 3.809, 2.202], [8.651, 6.03, 4.947], [5.881, 6.953, 2.884], [8.521, 8.001, 7.002], [9.541, 1.104, 3.323], [8.981, 2.836, 6.342], [2.353, 1.277, 8.955], [7.958, 9.437, 3.892], [8.881, 7.587, 0.681], [2.219, 7.627, 3.846], [5.97, 6.607, 7.343], [0.681, 9.963, 4.312], [6.485, 6.231, 10.663], [1.437, 2.98, 6.598], [10.828, 10.549, 7.685]]}}, "run_times": ["melt and quench on the learned potential PET-MAD-S 1.6 (with VASP's single points, to correct its pressure), 6 runs (97 to 103 atoms): 8,262 to 13,838 s each on 4 vCPUs (AMD EPYC).", "r²SCAN+rVV10 relaxation in VASP, 6 runs (97 to 103 atoms): 990 to 4,121 s each on 16 vCPUs (AMD EPYC, Intel Xeon).", "r²SCAN response to a field in VASP, 4 runs (97 to 103 atoms): 1,001 to 2,909 s each on 16 vCPUs (AMD EPYC, Intel Xeon).", "r²SCAN+rVV10 force constants in VASP, 4 runs (97 to 103 atoms): 676 to 1,886 s each on 16 vCPUs (AMD EPYC, Intel Xeon).", "r²SCAN+rVV10 elastic constants in VASP, 6 runs (97 to 103 atoms): 879 to 1,834 s each on 16 vCPUs (AMD EPYC, Intel Xeon).", "HSE06 levels in VASP, 4 runs (97 to 103 atoms): 216 to 411 s each on 16 vCPUs (AMD EPYC, Intel Xeon).", "r²SCAN optical spectrum in VASP, 4 runs (97 to 103 atoms): 844 to 1,207 s each on 16 vCPUs (AMD EPYC)."]}